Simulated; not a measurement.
{"formula": "La4N2SeS2", "space_group": "C2/m", "property": "relaxed structure and formation energy", "method": {"name": "r²SCAN+rVV10", "program": "dft"}, "notes": ["A learned potential took the relaxation's first steps, and DFT finished it. No distortion of lower symmetry was looked for, except any that an order of spins or orbitals brings, so the crystal may be unstable against one.", "The hull is built from a list of measured and predicted phases of these elements, in the same method. Most of those were relaxed by a learned potential and then loosely by DFT, which in a few left the potential's cell as it was.", "A label such as La1 counts that element's sites, in the structure's order.", "Our list of phases has no other structure of this formula, so none was compared.", "The gap in r²SCAN+rVV10 is typically 20 to 30% too narrow, by our tests."], "values": {"formation_energy_eV_per_atom": -2.115, "energy_above_hull_meV_per_atom": 95, "cohesive_energy_eV_per_atom": 6.04, "band_gap_eV": 1.2, "gap_is_direct": true, "least_direct_gap_eV": 1.2, "density_g_per_cm3": 5.4, "volume_Å3_per_atom": 24.85, "magnetic_order": "none", "dimensions_of_bonding": 3, "is_polar": false, "nearest_neighbours_Å": {"La–N": 2.21, "La–Se": 3.0, "La–S": 3.07}, "neighbours": {"La1": "3 N (1 at 2.36 and 2 at 2.42 Å), 2 S at 3.13 Å and 1 Se at 3.23 Å", "La2": "1 N at 2.21 Å, 2 Se at 3.00 Å, 4 S (2 at 3.07 and 2 at 3.30 Å) and 1 La at 3.57 Å", "N": "4 La (1 at 2.21, 1 at 2.36 and 2 at 2.42 Å)", "Se": "6 La (4 at 3.00 and 2 at 3.23 Å)", "S": "6 La (2 at 3.07, 2 at 3.13 and 2 at 3.30 Å)"}, "lowest_mixture_of_other_formulas": [{"formula": "La4N2S3", "space_group": "Pnnm", "share_of_atoms": 0.667, "formation_energy_eV_per_atom": -2.237, "structure_is_from": "the Materials Project"}, {"formula": "La4N2Se3", "space_group": "C2/c", "share_of_atoms": 0.333, "formation_energy_eV_per_atom": -2.159, "structure_is_from": "the Materials Project"}], "energy_above_that_mixture_meV_per_atom": 95}, "structure": {"cell": {"a": 16.32, "b": 3.981, "c": 7.973, "beta": 120.31}, "sites": [["La", "4i", 0.2273, 0, 0.2868], ["La", "4i", 0.4779, 0, 0.6978], ["N", "4i", 0.3281, 0, 0.6271], ["Se", "2a", 0, 0, 0], ["S", "4i", 0.1182, 0, 0.6852]], "relaxed_in": "r²SCAN+rVV10", "before_relaxation": {"source": "a calculated one from the Alexandria database", "space_group": "C2/m", "cell": {"a": 16.095, "b": 3.998, "c": 8.293, "beta": 119.61}, "sites": [["La", "4i", 0.2313, 0, 0.2997], ["La", "4i", 0.4828, 0, 0.7069], ["N", "4i", 0.3287, 0, 0.6245], ["Se", "2a", 0, 0, 0], ["S", "4i", 0.1161, 0, 0.6783]]}}, "notes_on_the_results": {"notes": ["Through its 3 N, 1 Se and 2 S, La1 shares a face with 1 La, edges with 7 La, and corners with 7 La (La–Se/S–La 101 to 180°). Through its 1 N, 2 Se and 4 S, La2 shares faces with 4 La, edges with 6 La, and corners with 8 La.", "The formation energy is relative to double hcp La, N₂ molecules, trigonal Se and orthorhombic S₈.", "No moments survive from a start with parallel spins.", "The band gap is direct, at Γ. The conduction bands are as low at the zone-boundary point k = (1, 0, 0), to within 0.01 eV. Here k is in the reciprocal axes of the conventional cell."], "on_the_method": {"known_error": "On compounds with a large volume per atom in our tests, it missed measured formation enthalpies by 0.06 eV per atom and volumes by 1.7% on average. Its competing phases and elements may have used any of our builds. Put on one zero, their energies agreed within 0.13 meV per atom in nine of ten, but about one magnetic run in fifty ended in another state."}}, "run_times": {"relaxation_and_ground_state": ["The learned potential PET-MAD, first guess at the structure, which DFT may not use (9 atoms): 16 s on 4 vCPUs (AMD EPYC).", "r²SCAN+rVV10 single point (9 atoms, 48 k-points, spin-polarised): 15 s on 4 vCPUs (AMD EPYC).", "r²SCAN+rVV10 single point (9 atoms, 200 k-points): 8 s on 16 vCPUs (AMD EPYC).", "r²SCAN+rVV10 relaxation (9 atoms, 48 k-points, 6 steps): 11 s on 16 vCPUs (AMD EPYC).", "r²SCAN+rVV10 single point with band energies (9 atoms, 48 k-points, bands at 86 k-points): 8 s on 16 vCPUs (AMD EPYC).", "r²SCAN+rVV10 single point with band energies (9 atoms, 48 k-points, bands at 10 k-points): 11 s on 4 vCPUs (AMD EPYC).", "Together these used 10 vCPU-minutes."]}}